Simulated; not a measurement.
{"formula": "Rb2Na3ReO6", "space_group": "C2/m", "property": "point defect", "of": {"defect": "O vacancy", "site": ["O", "4i", 0.3033, 0, 0.6673]}, "method": {"name": "DD-RSH-CAM supercell at one k-point, with the atoms held where r²SCAN left them after a search in PBEsol, and corrected for its size", "program": "VASP 6.6.1, with our DFT code for the band gap and the permittivities, and pydefect 0.10.1 for the correction", "known_error": "Seven anion vacancies' levels were 0.2 eV from measured ones on average."}, "notes": ["The remaining notes are on the crystal's structure and ground state.", "The gap in r²SCAN is typically 20 to 30% too narrow, by our tests."], "caution": "Some of these results are doubtful; see the notes after them.", "values": {"stable_charges": null, "transition_levels": null}, "structure": {"cell": {"a": 5.78, "b": 10.392, "c": 6.466, "beta": 115.15}, "sites": [["Rb", "4g", 0, 0.3251, 0], ["Na", "2a", 0, 0, 0], ["Na", "4h", 0, 0.1659, 0.5], ["Re", "2d", 0, 0.5, 0.5], ["O", "4i", 0.3033, 0, 0.6673], ["O", "8j", 0.2179, 0.371, 0.6952]], "relaxed_in": "r²SCAN", "starting_structure": "a calculated one from the Open Quantum Materials Database"}, "ground_state": {"method": "r²SCAN", "program": "our DFT code", "energy_above_hull_meV_per_atom": 43, "magnetic_order": "none"}, "notes_on_the_results": {"notes": ["Charges from +2 to 0 were calculated, in a supercell of 48 atoms whose images lie 9.6 Å apart. There, at one mean-value k-point, away from Γ, VASP relaxed six defect structures with PBEsol, and then, with r²SCAN, the best at each charge that the defect held. A relaxation stops, often at its first step in the second functional, once it is predicted to gain under 4 meV more in the first or 8 meV in the second, and that gain is counted. One that runs out of steps may have up to 50 meV left. The size correction (after Kumagai and Oba) uses a static permittivity of 10.0 to 17.6 by axis. Of two sites it is on the one that is lowest at a charge of +2, by 0.12 eV in PBEsol. Its other charges were started only there, and on another site its levels may differ.", "VASP then ran DD-RSH-CAM on four of the defect's structures and on the perfect cell, with the atoms held. Those are the states that were stable in r²SCAN or might become so, and the hybrid hasn't tested any other charge. The valence-band top is the perfect cell's highest level, moved by r²SCAN's step from its k-point to the true top, and the gap of 5.2 eV is DD-RSH-CAM's by our DFT code. These values leave out spin–orbit coupling, which narrows the ground state's gap by 0.05 eV. DD-RSH-CAM's share of exact exchange falls from 100% at short range to 29% at long range, which is the inverse of the crystal's electronic permittivity, and is half way between at 0.4 Å. Where a band edge is made of d levels whose shell isn't full, DD-RSH-CAM's gap can be far too wide: by 1 to 3 eV in the monoxides from MnO to NiO (Liu et al., 2020, J. Phys.: Condens. Matter 32, 015502). In our tests it is 0.7 eV too wide in TiO₂, whose shell is empty, and in LiCoO₂, whose cobalt has no moment, it is 6.5 eV where HSE06 gives 4.2.", "Its levels in DD-RSH-CAM aren't settled, since not every run finished soundly.", "Counting from the valence-band top, the study from r²SCAN's energies, in HSE06's gap of 3.5 eV, has (+2/+1) at 2.19 eV; (+1/0) not settled. That puts (+2/+1) 1.35 eV below HSE06's conduction-band bottom.", "These further numbers aren't settled. By DD-RSH-CAM's own states, at +2 and +1, (+2/+1) lies 2.37 eV below the conduction-band bottom."]}, "run_times": {"this_property": ["Our DFT code, r²SCAN DFPT permittivity and Born charges with their ground state (12 atoms, 100 k-points, further k-points of its own for the field's response): 48 s on 16 vCPUs (Intel Xeon).", "Our DFT code, RPA@r²SCAN dielectric matrix at one q-point with its ground state (12 atoms, 3 k-points, 733 empty bands, 150 eV screening cutoff): 29 s on 16 vCPUs (Intel Xeon).", "Our DFT code, DD-RSH-CAM single point (12 atoms, 4×4×4 k-mesh): 57 s on 16 vCPUs (Intel Xeon).", "Our DFT code, r²SCAN single point (12 atoms, 4×4×4 k-mesh): 11 s on 4 vCPUs (Intel Xeon).", "Our DFT code, HSE06 single point (12 atoms, 4×4×4 k-mesh): 22 s on 16 vCPUs (AMD EPYC).", "Our DFT code, r²SCAN single point with band energies (12 atoms, 5×5×5 k-mesh, bands at 4 k-points): 13 s on 4 vCPUs (Intel Xeon).", "Our DFT code, r²SCAN DFPT Γ-point phonons, permittivity and Born charges with their ground state (12 atoms, 100 k-points, further k-points of its own for the field's response): 41 s on 16 vCPUs (Intel Xeon).", "pydefect, finite-size charge corrections, 8 runs: 2 to 3 s each on 4 vCPUs (AMD EPYC), summing to 18 s.", "Its runs, timed or not, include those on the perfect crystal, and the semilocal search for the defect's structures."]}}